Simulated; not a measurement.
{"formula": "K3NaMo2O8", "space_group": "P-3m1", "property": "dielectric response", "method": {"name": "r²SCAN perturbation theory, at 0 K", "program": "dft"}, "notes": ["The indices and the reflectance, at normal incidence, hold well below the gap and above the vibrations, and the polarisability is by Clausius and Mossotti's relation. A single permittivity is a mean over directions, and the single index and the reflectance follow from the mean electronic permittivity. The principal indices are listed lowest first, and the birefringence is their spread.", "Tensors have x along a and y in the plane of a and b, and a Born tensor is that of the atom at its site's listed position, with a row for each direction of the field. An element's sites are numbered in the structure's order.", "The listed frequencies are harmonic, at Γ and transverse, with each degenerate set given once. Stability away from Γ wasn't calculated.", "The remaining notes are on the crystal's structure and ground state.", "In a wide-gap oxide of Ti, V, Nb, Ta, Mo or W, the gap in r²SCAN is typically 0 to 15% below the measured edge of absorption, by our tests."], "caution": "Some of these results are doubtful; see the notes after them.", "values": {"static_permittivity": null, "electronic_permittivity": 2.65, "ionic_permittivity": null, "refractive_index": 1.63, "principal_refractive_indices": [1.618, 1.618, 1.649], "birefringence": 0.031, "reflectance_below_the_gap": 0.057, "electronic_polarisability_Å3_per_formula_unit": 20.1, "static_permittivity_tensor": null, "electronic_permittivity_tensor": [[2.62, 0, 0], [0, 2.62, 0], [0, 0, 2.72]], "born_charges_e": [{"site": "K1", "mean": 1.2, "tensor": [[1.32, 0, 0], [0, 1.32, 0], [0, 0, 0.96]]}, {"site": "K2", "mean": 1.21, "tensor": [[1.1, 0, 0], [0, 1.1, 0], [0, 0, 1.44]]}, {"site": "Na", "mean": 1.4, "tensor": [[1.39, 0, 0], [0, 1.39, 0], [0, 0, 1.41]]}, {"site": "Mo", "mean": 3.3, "tensor": [[3.2, 0, 0], [0, 3.2, 0], [0, 0, 3.5]]}, {"site": "O1", "mean": -1.41, "tensor": [[-0.75, 0, 0], [0, -0.75, 0], [0, 0, -2.73]]}, {"site": "O2", "mean": -1.47, "tensor": [[-1.99, 0.62, -0.53], [0.62, -1.27, 0.31], [-0.5, 0.29, -1.13]]}], "infrared_active_frequencies_cm-1": [13, 89, 106, 116, 177, 203, 220, 298, 327, 352, 842, 879, 928], "permittivity_that_each_adds": null, "other_optical_frequencies_cm-1": [25, 44, 61, 82, 104, 104, 180, 309, 339, 364, 831, 889, 924], "highest_polar_longitudinal_frequency_cm-1": 955}, "structure": {"cell": {"a": 5.995, "c": 7.618}, "sites": [["K", "1a", 0, 0, 0], ["K", "2d", "1/3", "2/3", 0.3484], ["Na", "1b", 0, 0, 0.5], ["Mo", "2d", "1/3", "2/3", 0.7863], ["O", "2d", "1/3", "2/3", 0.0168], ["O", "6i", 0.1748, 0.8252, 0.7001]], "relaxed_in": "r²SCAN", "starting_structure": "a calculated one from the Materials Cloud three-dimensional crystals database, as copied in the data set Massive Atomic Diversity"}, "ground_state": {"method": "r²SCAN", "program": "dft", "energy_above_hull_meV_per_atom": 5, "magnetic_order": "none"}, "notes_on_the_results": {"notes": ["The static permittivity is too unsure to count as a result. A polar vibration, at 13 cm⁻¹, is too near zero to tell whether the crystal would distort, since for such a vibration a real frequency under 29 cm⁻¹ can't be told from an imaginary one. As calculated, the static permittivity would be 28.3 in the plane of a and b and 5.34 along c, with a mean of 20.6. The polar vibrations' mean frequency, weighted by what each adds and taken over inverse squares, is only roughly 15 cm⁻¹.", "The lowest optical vibration's kinetic energy is 69% O and 31% K, and the highest one's 99% O.", "The structure's symmetry forbids piezoelectricity."], "on_the_method": {"known_error": "In our tests against measurements, in r²SCAN, electronic permittivities under 5, in transition metals' compounds, were typically 10% off (4 crystals)."}}, "run_times": {"this_property": ["r²SCAN DFPT Γ-point phonons, permittivity and Born charges with their ground state (14 atoms, 36 k-points, further k-points of its own for the field's response): 20 s on 16 vCPUs (AMD EPYC)."]}}